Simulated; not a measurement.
{"formula": "Co3NiAs12", "space_group": "R-3", "property": "electric field gradients and quadrupole couplings", "method": {"name": "r²SCAN", "program": "our DFT code", "known_error": "In our tests on 74 crystals, none a known magnet or with a U, 83 quadrupole couplings lay typically 10% from the measured ones, but small ones can be far off, and in four salts with nearly degenerate d orbitals Fe's Mössbauer splittings were mostly 1.6 to 3 times too large."}, "notes": ["The gradients are for atoms at rest. Vzz is the tensor's principal value of largest size. A coupling is the size of eQVzz/h, for the isotope's tabulated quadrupole moment Q (Stone, IAEA, INDC(NDS)-0833, 2021). A site's number counts its element's sites in the structure's order.", "The gradient at Ni is less sure than the known error says. In our repeats of gradients over 0.3 × 10²¹ V/m² that passed our other checks, our DFT code's and VASP's sizes differed by over a quarter at 17 of 48 sites of Ni and 12 of 44 of Ir, against 4% of all others.", "The gradients are those of the magnetic state, whose order, uneven filling of the orbitals or slight distortion can give a site a gradient or an asymmetry that the structure's symmetry forbids. Where it makes a site's atoms differ, the largest is given. An NQR line leaves out the hyperfine field of that order, which would split it.", "The remaining notes are on the crystal's structure and ground state.", "r²SCAN puts the magnetic metals Cr, Fe and Co too low in energy beside many of their compounds, so one that has been made can seem unstable, most of all where that element is among its competing phases."], "caution": "Some of these results are doubtful; see the notes after them.", "values": {"sites": {"Co": {"Vzz_1e21_V_per_m2": -2.22, "asymmetry": 0.39, "isotope": "59Co", "quadrupole_coupling_size_MHz": 22.5, "highest_NQR_line_MHz": 4.75}, "Ni": {"Vzz_1e21_V_per_m2": -1.91, "asymmetry": 0.0, "isotope": "61Ni", "quadrupole_coupling_size_MHz": 7.5, "highest_NQR_line_MHz": 3.75}, "As1": {"Vzz_1e21_V_per_m2": -11.5, "asymmetry": 0.66, "Vzz_axis": "at 19° to its shortest bond (to Co)", "isotope": "75As", "quadrupole_coupling_size_MHz": 86.8, "highest_NQR_line_MHz": 46.5}, "As2": {"Vzz_1e21_V_per_m2": -14.2, "asymmetry": 0.69, "Vzz_axis": "at 28° to its shortest bond (to Co)", "isotope": "75As", "quadrupole_coupling_size_MHz": 107, "highest_NQR_line_MHz": 57.3}}}, "structure": {"cell": {"a": 11.657, "c": 7.119}, "sites": [["Co", "9d", 0.5, 0, 0.5], ["Ni", "3b", 0, 0, 0.5], ["As", "18f", 0.0137, 0.1805, 0.3279], ["As", "18f", 0.0555, 0.6031, 0.794]], "relaxed_in": "r²SCAN", "starting_structure": "a guess, made by putting other elements into another crystal's structure, and relaxing or resizing it with learned potentials"}, "ground_state": {"method": "r²SCAN", "program": "our DFT code", "energy_above_hull_meV_per_atom": 15, "magnetic_order": "ferromagnetic", "kind_of_order_is_decided_in_this_method": false}, "notes_on_the_results": {"notes": ["By Löwdin's projections, As1's p orbital along the axis of Vzz holds 1.25 electrons, and the two across it 1.07 each on average; As2's p orbital along the axis of Vzz holds 1.27 electrons, and the two across it 1.05 each on average. These counts move charge from anions to cations, so they compare only between sites with like neighbours, and to about 0.03 electron. In our tests such counts followed large changes of a gradient, but not always those of about 10%.", "At Co and Ni, a coarser mesh of k-points may change the gradient by up to a quarter, or by 0.04 × 10²¹ V/m² where it is small.", "The remaining notes are on the crystal's structure and ground state.", "The magnetic order is undecided, since the lowest states are too close to rank with confidence. DFT often gives a metal weak moments that the real one lacks, so this one's may not be real."]}, "run_times": {"this_property": ["Our DFT code, r²SCAN single point with electric field gradients, 2 runs (16 atoms, spin-polarised): 45 s (7×7×7 k-mesh) and 1.7 min (9×9×9 k-mesh) on 16 vCPUs (AMD EPYC).", "Our DFT code, r²SCAN single point (16 atoms, 7×7×7 k-mesh, spin-polarised): 72 s on 16 vCPUs (AMD EPYC).", "Together these used 59 vCPU-minutes."]}}